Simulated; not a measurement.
{"formula": "Cs2GeP4O13", "space_group": "P-1", "property": "spin–orbit splittings at the band edges", "method": {"name": "r²SCAN with spin–orbit coupling", "program": "dft", "known_error": "In our tests on 11 semiconductors with no atom heavier than tellurium, r²SCAN's split-off energies were typically 5% under the measured ones (in Carrier and Wei, arXiv:cond-mat/0403409), while its gaps are usually too narrow, and its spin splittings have had only one test against measurement (Sakano et al., arXiv:1205.3005)."}, "notes": ["The bands, and so the gap, were made self-consistent with spin–orbit coupling, with no atom moved.", "The crystal has an inversion, which with time reversal keeps every level twofold, so no band's spins are split.", "Coordinates of k are in the reciprocal axes of the conventional cell.", "The remaining notes are on the crystal's structure and ground state.", "The gap in r²SCAN is typically 20 to 30% too narrow, by our tests."], "structure": {"cell": {"a": 4.984, "b": 7.875, "c": 16.021, "alpha": 84.84, "beta": 84.57, "gamma": 80.96}, "sites": [["Cs", "2i", 0.1699, 0.2461, 0.4877], ["Cs", "2i", 0.2268, 0.2026, 0.9699], ["Ge", "2i", 0.0528, 0.431, 0.2415], ["P", "2i", 0.1644, 0.9136, 0.6955], ["P", "2i", 0.1854, 0.811, 0.2142], ["P", "2i", 0.3866, 0.7246, 0.847], ["P", "2i", 0.4884, 0.5823, 0.3349], ["O", "2i", 0.0118, 0.1037, 0.7111], ["O", "2i", 0.0524, 0.2051, 0.29], ["O", "2i", 0.0568, 0.6574, 0.1936], ["O", "2i", 0.2034, 0.4841, 0.6714], ["O", "2i", 0.2248, 0.5831, 0.8271], ["O", "2i", 0.2383, 0.9324, 0.1419], ["O", "2i", 0.2941, 0.8029, 0.9272], ["O", "2i", 0.3101, 0.9221, 0.6114], ["O", "2i", 0.3082, 0.3495, 0.1558], ["O", "2i", 0.3326, 0.4426, 0.3099], ["O", "2i", 0.3586, 0.8715, 0.7695], ["O", "2i", 0.3886, 0.6485, 0.4173], ["O", "2i", 0.4525, 0.7368, 0.2599]], "relaxed_in": "r²SCAN", "starting_structure": "a calculated one from the Materials Project"}, "values": {"r²SCAN_gap_without_the_coupling_eV": 5.35, "r²SCAN_gap_with_the_coupling_eV": 5.35, "valence_top_at": "zone-boundary point k = (0, 0.5, 0)", "conduction_bottom_at": "Γ", "valence_spin_splitting_meV": 0, "valence_spin_splitting_coefficient_α_eV_Å": 0, "conduction_spin_splitting_meV": 0, "conduction_spin_splitting_coefficient_α_eV_Å": 0}, "ground_state": {"method": "r²SCAN", "program": "dft", "energy_above_hull_meV_per_atom": 0, "magnetic_order": "none"}, "notes_on_the_results": {"notes": ["Without the coupling, neither edge is a threefold level that lies clear of the other bands, so no split-off energy is given."]}, "run_times": {"this_property": ["r²SCAN+SOC single point with band energies (40 atoms, 18 k-points, with a search for the band edges over many further k-points): 48 s on 16 vCPUs (AMD EPYC)."]}}